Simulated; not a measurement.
{"formula": "CsAgHgTe2", "space_group": "C2/m", "property": "relaxed structure and formation energy", "method": {"name": "r²SCAN+rVV10", "program": "dft"}, "notes": ["A learned potential took the relaxation's first steps, and DFT finished it. No distortion of lower symmetry was looked for, except any that an order of spins or orbitals brings, so the crystal may be unstable against one.", "The values with spin–orbit coupling rest on a further run, with no atom moved. All the others leave it out.", "The hull is built from a list of measured and predicted phases of these elements, in the same method. Most of those were relaxed by a learned potential and then loosely by DFT, which in a few left the potential's cell as it was.", "In our tests the cohesive energies of 22 transition metals missed by 0.4 eV per atom on average, and a compound carries its elements' errors in proportion.", "A label such as Te1 counts that element's sites, in the structure's order.", "Our list of phases has no other structure of this formula, so none was compared.", "r²SCAN+rVV10 puts Cu's and Ag's filled d levels too high, so such a compound's gap is typically 0.6 to 1.1 eV too narrow, and can close."], "caution": "Some of these results are doubtful; see the notes after them.", "structure": {"cell": {"a": 14.312, "b": 4.659, "c": 11.027, "beta": 100.63}, "sites": [["Cs", "4i", 0.1592, 0, 0.1821], ["Ag", "4i", 0.1449, 0, 0.58], ["Hg", "4i", 0.4548, 0, 0.3042], ["Te", "4i", 0.1233, 0, 0.8299], ["Te", "4i", 0.3622, 0, 0.5606]], "relaxed_in": "r²SCAN+rVV10", "before_relaxation": {"source": "a calculated one from the Alexandria database", "space_group": "C2/m", "cell": {"a": 14.841, "b": 4.769, "c": 11.122, "beta": 101.27}, "sites": [["Cs", "4i", 0.1642, 0, 0.1842], ["Ag", "4i", 0.1519, 0, 0.5792], ["Hg", "4i", 0.4609, 0, 0.301], ["Te", "4i", 0.1211, 0, 0.8243], ["Te", "4i", 0.3605, 0, 0.5588]]}}, "values": {"formation_energy_eV_per_atom": -0.54, "energy_above_hull_meV_per_atom": 28, "cohesive_energy_eV_per_atom": 2.48, "band_gap_eV": 0.55, "gap_is_direct": false, "least_direct_gap_eV": 0.57, "density_g_per_cm3": 6.4, "volume_Å3_per_atom": 36.13, "magnetic_order": "none", "formation_energy_with_spin_orbit_eV_per_atom": -0.544, "band_gap_with_spin_orbit_eV": 0.51, "least_direct_gap_with_spin_orbit_eV": 0.51, "dimensions_of_bonding": 3, "is_polar": false, "nearest_neighbours_Å": {"Hg–Te": 2.76, "Ag–Te": 2.79, "Cs–Te": 3.73}, "neighbours": {"Cs": "6 Te at 3.73 to 4.02 Å [CsTe₆ trigonal prism; 1 more Te at 4.62 Å]", "Ag": "4 Te (2 at 2.79, 1 at 2.83 and 1 at 3.16 Å) and 2 Hg at 3.13 Å [AgTe₄, with angles of 84, 111, 113 and 123°]", "Hg": "4 Te (1 at 2.76, 2 at 2.87 and 1 at 3.34 Å) and 2 Ag at 3.13 Å [HgTe₄, with angles of 92, 105, 108 and 121°]", "Te1": "1 Ag at 2.83 Å, 2 Hg at 2.87 Å and 4 Cs (1 at 3.82, 2 at 3.91 and 1 at 4.02 Å)", "Te2": "2 Hg at 2.76 and 3.34 Å, 3 Ag (2 at 2.79 and 1 at 3.16 Å) and 2 Cs at 3.73 Å"}, "lowest_mixture_of_other_formulas": [{"formula": "Cs2Hg3Te4", "space_group": "Ibam", "share_of_atoms": 0.6, "formation_energy_eV_per_atom": -0.629, "structure_is_by_analogy": true}, {"formula": "CsAg3Te2", "space_group": "C2/m", "share_of_atoms": 0.4, "formation_energy_eV_per_atom": -0.478, "structure_is_from": "the Materials Project"}], "energy_above_that_mixture_meV_per_atom": 28}, "notes_on_the_results": {"notes": ["With a gap as narrow as this crystal's, r²SCAN+rVV10 can put the wrong valley lowest, as it does in Ge.", "Through its 4 Te, Ag shares edges with 2 Ag and 2 Hg, and corners with 2 Ag (Ag–Te–Ag 113°) and 4 Hg. Through its 4 Te, Hg shares edges with 2 Ag and 1 Hg, and corners with 4 Ag and 2 Hg (Hg–Te–Hg 108°). That count leaves out Cs.", "The formation energy is relative to bcc Cs, fcc Ag, solid Hg and trigonal Te.", "No moments survive from a start with parallel spins.", "The band gap is indirect, from the zone-boundary point k = (0, 0, 0.5) to Γ. At their nearest, the two edges' k-points lie 0.29 Å⁻¹ apart. The least direct gap lies at Γ. Here k is in the reciprocal axes of the conventional cell.", "Spin–orbit coupling changes the gap by at most a third, and on average narrows the direct gaps by under a third of the least one, so the bands are taken not to be inverted by it."], "on_the_method": {"known_error": "On compounds with a large volume per atom in our tests, it missed measured formation enthalpies by 0.06 eV per atom and volumes by 1.7% on average. Its competing phases and elements may have used any of our builds. Put on one zero, their energies agreed within 0.13 meV per atom in nine of ten, but about one magnetic run in fifty ended in another state."}}, "run_times": {"relaxation_and_ground_state": ["The learned potential PET-MAD, first guess at the structure, which DFT may not use (10 atoms): 14 s on 4 vCPUs (Intel Xeon).", "r²SCAN+rVV10 single point, 2 runs (10 atoms): 11 s (36 k-points) and 20 s (30 k-points, spin-polarised) on 4 vCPUs (Intel Xeon).", "r²SCAN+rVV10 single point (10 atoms, 128 k-points): 10 s on 16 vCPUs (Intel Xeon).", "r²SCAN+rVV10 relaxation, 2 runs (10 atoms): 13 s (120 k-points, 2 steps) and 23 s (60 k-points, 9 steps) on 16 vCPUs (Intel Xeon).", "r²SCAN+rVV10 single point with band energies, 5 runs (10 atoms, 81 k-points): from 5 s (bands at 10 k-points) to 20 s (bands at 133 k-points) on 16 vCPUs, summing to 65 s.", "r²SCAN+rVV10+SOC single point with band energies, 2 runs (10 atoms, 36 k-points): 16 s (bands at 11 k-points) and 27 s (with a search for the band edges over many further k-points) on 16 vCPUs (Intel Xeon).", "Together these used 44 vCPU-minutes."]}}